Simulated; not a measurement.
{"layers_of": "EtCp", "formula": "C7H9", "series": "Only the coverage changes.", "abbreviations": {"EtCp": "ethylcyclopentadienyl, C7H9"}, "face": "CoSi₂(111)", "about": "Part of a network of reactions for the thermal atomic layer deposition of CoSi2 on itself. The slab was cut from the crystal at rev-vdW-DF2's lattice (a = 5.349 Å), and is 10.7 Å thick, with its lowest 50% of atoms held and Si outermost. In rev-vdW-DF2 it had the lowest surface energy of 18 endings of 9 low-index faces that aren't polar, each in its smallest cell, at chemical potentials midway between those of the film's equilibria with its two neighbouring solids. In rev-vdW-DF2's tests of this slab with Cl, CO and an adatom, a finer k-mesh than the energies' moved an energy of adsorption by up to 0.02 eV (1.6%), a wider cell (where the site was the same) by 0.01 eV (1.2%), and more held layers by 0.09 eV (7.5%), where the percentages are of those energies' mean size.", "method": "Plane-wave PAW DFT in our DFT code. rev-vdW-DF2 made the structures and vibrations, from starts that learned potentials proposed, and r²SCAN+rVV10, optB88-vdW and RPBE are single points on those structures. optB88-vdW is close kin to rev-vdW-DF2, so their agreement shows little. RPBE has no dispersion, so it binds large fragments too weakly, to the slab and to each other. A star marks what is adsorbed. Energies are electronic, with no zero-point energy unless they say so. PET-MAD ran with D3 dispersion. The slab is Co48Si96, with its lowest 72 atoms held, in a cell of 1.49 nm² by 32.5 Å, with a dipole correction. Its k-mesh is 2×2 shifted for structures and 3×3 shifted for energies, which are extrapolated from a Gaussian smearing of 0.2 eV. Each energy had a search for lower electronic states. rev-vdW-DF2's also tested for a magnet, and the other methods have spin only where it found one. Each layer is the lowest that was found with every copy whole and touching the slab, and with no atom of the slab over about 1.8 Å from its site. It has to repeat with the cell, so an order that doesn't fit is missed. Copies may not come within bonding distance, of about 1.25 single bonds, except by metal, Si or B atoms, or as bare P. Nothing here tests a layer against breaking up, or against a compound of the film. The cell holds only a few copies, and some counts can't pack evenly in it. So where the binding jumps, and by how much, depends on the cell as well as on the ligand. ", "known_errors": ["Against 9 binding energies of H, O and small molecules on Ru, Rh and Ir, derived from measurements, the mean absolute error was 0.33 eV (29% of the mean size) in rev-vdW-DF2, 0.49 (43%) in r²SCAN+rVV10, 0.33 (29%) in optB88-vdW and 0.29 (25%) in RPBE. In rev-vdW-DF2, all of them were too strong. RPBE's error is mostly that of NH₃ and two alkanes, which it binds too weakly or not at all. In rev-vdW-DF2, 7 differences between them of over 0.2 eV (0.61 on average) were 25% off, and 100% had the right sign. So rev-vdW-DF2 missed our pass mark (0.2 eV and 25%, with differences under 50% off and 85% right in sign). Trends between faces are barely tested. No measured case had a halogen, a precursor or a large ligand, or was on Mo or a compound.", "Against the 7 densest layers seen in vacuum on Ru and Rh, the mean absolute error was 0.10 of a layer (17% of the mean size) in rev-vdW-DF2, 0.14 (23%) in r²SCAN+rVV10, 0.10 (17%) in optB88-vdW and 0.08 (14%) in RPBE. Ours end where one more molecule binds by under 30 kT, partly at assumed temperatures, and Cl's and Br's were 56% and 31% too dense in rev-vdW-DF2, though slow sticking may limit the measured ones. Against 2 measured falls of binding with coverage on Ru, the mean absolute error was 0.18 eV (41% of the mean size) in rev-vdW-DF2, 0.15 (34%) in r²SCAN+rVV10, 0.18 (40%) in optB88-vdW and 0.07 (16%) in RPBE. So rev-vdW-DF2 met our pass mark (20% in the layers, and 0.2 eV and 50% in the falls). No measured case was of a large ligand, or on Mo or a compound.", "For 42 random fragments and faces, a search twice as long from another seed differed by 0.010 eV a copy on average over 216 counts (4% of their mean change with coverage), and 0.24 at worst, where no atom of the slab had moved by over 0.8 Å. Where one had, it was 0.037 eV a copy on average over 69 counts (11% of their mean change with coverage), and 0.23 at worst.", "In 54 random cases with no spin in the narrower cells, VASP's r²SCAN+rVV10 gave the changes in a copy's mean energy with coverage within 0.011 eV of this program's on average (2.4% of their mean size), and 0.05 eV at worst."], "search": "At each count the learned potential PET-MAD began 64 to 96 relaxations, of ordered and random arrangements and of changes to the lowest. Another learned potential also ranked the lowest, with short anneals. DFT relaxed up to 5 of each count, and a lower one may exist.", "reaction": "7 CH4(g) → (EtCp)* + 9.5 H2(g)", "how_to_read": "A further copy's energy is the mean for those added since the row before. Structures have z from the clean slab's highest atom, and leave out H. Distances between copies leave out H.", "clean_face_in_rev-vdW-DF2": {"sides_Å": [[13.1, 0.0], [-6.55, 11.35]], "repeats_of_its_smallest_cell": 12, "work_function_eV": 5.15, "highest_atoms_Å": "Si -2.18 7.56 -1.45; Si 4.37 0.00 -1.45; Si 1.09 1.89 -1.45; Si 1.09 5.67 -1.45; Si 1.09 9.46 -1.45; Si 4.37 3.78 -1.45; Si 4.37 7.56 -1.45; Si 10.92 0.00 -1.45; Si 7.64 1.89 -1.45; Si 7.64 5.67 -1.45; Si -5.46 9.46 -1.45; Si -2.18 3.78 -1.45; Co -1.09 5.67 -0.69; Co -1.09 9.45 -0.69; Co 2.18 0.00 -0.69; Co 2.18 3.78 -0.69; Co 2.18 7.56 -0.69; Co 5.46 1.89 -0.69; Co 5.46 5.67 -0.69; Co 5.46 9.45 -0.69; Co 8.73 0.00 -0.69; Co 8.73 3.78 -0.69; Co -4.37 7.56 -0.69; Co -1.09 1.89 -0.69; Si -3.28 5.67 0.00; Si -3.28 9.45 0.00; Si 0.00 0.00 0.00; Si 0.00 3.78 0.00; Si 0.00 7.56 0.00; Si 3.27 1.89 0.00; Si 3.27 5.67 0.00; Si 3.27 9.45 0.00; Si 6.55 0.00 0.00; Si 6.55 3.78 0.00; Si 6.55 7.56 0.00; Si 9.82 1.89 0.00"}, "layers": [{"copies": 1, "per_nm²": 0.7, "each_further_copy_eV": {"rev-vdW-DF2": 6.27, "r²SCAN+rVV10": 6.9, "optB88-vdW": 6.32, "RPBE": 8.4, "range": "2.13 eV, 31% of their mean size (0.63 eV without RPBE)", "signs": "agree"}, "in_rev-vdW-DF2": {"copies_by_their_bonds": {"C to 1 Co and 1 Si (×2); C to 1 Si": 1}, "bonds_to_the_slab_Å": {"C–Co": "2.10 to 2.32", "C–Si": "1.98 to 2.39"}, "mean_bader_charge_e": -0.68, "work_function_eV": 4.51, "largest_move_of_a_slab_atom_Å": 0.3, "structure_Å": "C -6.28 11.46 3.66; C -4.90 11.13 3.11; C -4.76 9.76 2.53; C -3.48 9.26 1.98; C -3.74 7.83 1.60; C -5.16 7.59 1.78; C -5.72 8.80 2.40"}}, {"copies": 2, "per_nm²": 1.3, "each_further_copy_eV": {"rev-vdW-DF2": 6.36, "r²SCAN+rVV10": 7.04, "optB88-vdW": 6.38, "RPBE": 8.6, "range": "2.24 eV, 32% of their mean size (0.68 eV without RPBE)", "signs": "agree"}, "mean_of_all_copies_eV": {"rev-vdW-DF2": 6.32, "r²SCAN+rVV10": 6.97, "optB88-vdW": 6.35, "RPBE": 8.5}, "in_rev-vdW-DF2": {"copies_by_their_bonds": {"C to 1 Co and 1 Si (×2); C to 1 Si": 2}, "bonds_to_the_slab_Å": {"C–Co": "2.09 to 2.30", "C–Si": "1.97 to 2.41"}, "to_the_nearest_other_copy_Å": "3.99", "mean_bader_charge_e": -0.74, "work_function_eV": 4.13, "largest_move_of_a_slab_atom_Å": 0.3, "structure_Å": "C 6.43 3.47 3.72; C 5.47 2.44 3.14; C 4.23 3.01 2.54; C 3.16 2.16 1.98; C 2.06 3.10 1.59; C 2.56 4.46 1.77; C 3.88 4.32 2.41; C 10.16 2.00 3.68; C 11.54 1.67 3.12; C 11.67 0.30 2.53; C 12.94 -0.20 1.97; C 12.68 -1.63 1.59; C 11.25 -1.87 1.78; C 10.71 -0.66 2.41"}}, {"copies": 3, "per_nm²": 2.0, "each_further_copy_eV": {"rev-vdW-DF2": 6.32, "r²SCAN+rVV10": 7.03, "optB88-vdW": 6.31, "RPBE": 8.7, "range": "2.39 eV, 34% of their mean size (0.72 eV without RPBE)", "signs": "agree"}, "mean_of_all_copies_eV": {"rev-vdW-DF2": 6.32, "r²SCAN+rVV10": 6.99, "optB88-vdW": 6.34, "RPBE": 8.57}, "in_rev-vdW-DF2": {"copies_by_their_bonds": {"C to 1 Co and 1 Si (×2); C to 1 Si": 3}, "bonds_to_the_slab_Å": {"C–Co": "2.08 to 2.28", "C–Si": "1.98 to 2.40"}, "to_the_nearest_other_copy_Å": "3.99", "mean_bader_charge_e": -0.79, "work_function_eV": 3.88, "largest_move_of_a_slab_atom_Å": 0.3, "structure_Å": "C 10.16 1.95 3.72; C 11.54 1.63 3.14; C 11.68 0.27 2.54; C 12.95 -0.22 1.97; C 12.68 -1.65 1.57; C 11.25 -1.89 1.75; C 10.71 -0.68 2.40; C -3.49 5.94 3.71; C -3.91 7.29 3.14; C -2.80 8.09 2.54; C -3.01 9.43 1.96; C -1.64 9.92 1.57; C -0.71 8.80 1.75; C -1.49 7.73 2.40; C 6.43 3.47 3.72; C 5.47 2.43 3.14; C 4.23 2.99 2.54; C 3.17 2.13 1.97; C 2.06 3.07 1.57; C 2.56 4.43 1.76; C 3.87 4.30 2.41"}}, {"copies": 4, "per_nm²": 2.7, "each_further_copy_eV": {"rev-vdW-DF2": 6.68, "r²SCAN+rVV10": 7.39, "optB88-vdW": 6.64, "RPBE": 9.21, "range": "2.57 eV, 34% of their mean size (0.75 eV without RPBE)", "signs": "agree"}, "mean_of_all_copies_eV": {"rev-vdW-DF2": 6.41, "r²SCAN+rVV10": 7.09, "optB88-vdW": 6.41, "RPBE": 8.73}, "in_rev-vdW-DF2": {"copies_by_their_bonds": {"C to 1 Co and 1 Si (×2); C to 1 Si": 4}, "bonds_to_the_slab_Å": {"C–Co": "2.06 to 2.28", "C–Si": "1.98 to 2.40"}, "to_the_nearest_other_copy_Å": "3.50", "mean_bader_charge_e": -0.8, "work_function_eV": 3.59, "largest_move_of_a_slab_atom_Å": 0.27, "structure_Å": "C 9.44 6.03 4.07; C 8.57 7.05 3.31; C 7.39 6.46 2.62; C 6.36 7.31 1.98; C 5.29 6.35 1.53; C 5.80 5.00 1.73; C 7.07 5.14 2.45; C 2.88 6.03 4.07; C 2.02 7.05 3.31; C 0.83 6.46 2.62; C -0.19 7.31 1.98; C -1.26 6.35 1.53; C -0.75 5.00 1.73; C 0.52 5.15 2.46; C 12.71 0.36 4.06; C 11.85 1.37 3.31; C 10.66 0.79 2.62; C 9.64 1.63 1.98; C 8.56 0.68 1.53; C 9.07 -0.68 1.73; C 10.34 -0.53 2.45; C 6.16 0.36 4.07; C 5.30 1.37 3.31; C 4.11 0.79 2.62; C 3.09 1.63 1.98; C 2.01 0.68 1.53; C 2.52 -0.67 1.73; C 3.79 -0.53 2.46"}}, {"copies": 5, "per_nm²": 3.4, "each_further_copy_eV": {"rev-vdW-DF2": 7.73, "r²SCAN+rVV10": 8.83, "optB88-vdW": 7.44, "RPBE": 10.16, "range": "2.72 eV, 32% of their mean size (1.39 eV without RPBE)", "signs": "agree"}, "mean_of_all_copies_eV": {"rev-vdW-DF2": 6.67, "r²SCAN+rVV10": 7.44, "optB88-vdW": 6.62, "RPBE": 9.02}, "in_rev-vdW-DF2": {"copies_by_their_bonds": {"C to 1 Co and 1 Si (×2); C to 1 Si": 1, "C to 1 Co and 1 Si; C to 1 Si (×2)": 1, "C to 1 Co; C to 1 Co and 1 Si; C to 1 Si": 1, "C to 1 Co; C to 1 Si (×2)": 1, "C to 1 Si": 1}, "bonds_to_the_slab_Å": {"C–Co": "2.05 to 2.27", "C–Si": "1.96 to 2.35"}, "to_the_nearest_other_copy_Å": "3.07 to 3.60", "mean_bader_charge_e": -0.96, "work_function_eV": 3.71, "largest_move_of_a_slab_atom_Å": 0.31, "structure_Å": "C 9.39 5.74 4.37; C 8.81 6.81 3.45; C 7.67 6.36 2.59; C 6.71 7.27 1.98; C 5.58 6.41 1.50; C 6.00 5.00 1.66; C 7.28 5.06 2.38; C 0.25 6.68 5.49; C -0.14 7.37 4.19; C -0.43 6.44 3.04; C -1.03 6.94 1.78; C -1.71 5.68 1.22; C -0.92 4.49 1.79; C -0.32 5.08 3.02; C 12.68 0.15 4.13; C 11.98 1.21 3.28; C 10.71 0.75 2.62; C 9.74 1.67 2.01; C 8.59 0.79 1.57; C 8.99 -0.58 1.79; C 10.28 -0.54 2.48; C 6.09 0.76 4.16; C 5.07 1.49 3.29; C 4.06 0.61 2.62; C 2.90 1.16 1.87; C 2.09 -0.07 1.43; C 2.93 -1.30 1.80; C 4.07 -0.75 2.56; C 5.23 7.77 5.45; C 3.73 7.72 5.14; C 3.37 6.74 4.06; C 2.82 7.02 2.84; C 2.63 5.76 2.07; C 3.13 4.72 2.99; C 3.57 5.30 4.14"}}, {"copies": 6, "per_nm²": 4.0, "each_further_copy_eV": {"rev-vdW-DF2": 6.89, "r²SCAN+rVV10": 7.91, "optB88-vdW": 6.12, "RPBE": 7.97, "range": "1.85 eV, 26% of their mean size (1.79 eV without RPBE)", "signs": "agree"}, "mean_of_all_copies_eV": {"rev-vdW-DF2": 6.71, "r²SCAN+rVV10": 7.52, "optB88-vdW": 6.54, "RPBE": 8.84}, "in_rev-vdW-DF2": {"copies_by_their_bonds": {"C to 1 Si": 6}, "bonds_to_the_slab_Å": {"C–Si": "1.94"}, "to_the_nearest_other_copy_Å": "3.26", "mean_bader_charge_e": -0.59, "work_function_eV": 4.29, "largest_move_of_a_slab_atom_Å": 0.13, "structure_Å": "C 8.00 4.95 6.24; C 8.44 5.17 4.79; C 7.58 4.46 3.79; C 7.07 4.98 2.63; C 6.27 3.95 1.93; C 6.39 2.75 2.79; C 7.14 3.07 3.88; C 4.72 6.83 6.24; C 5.16 7.06 4.79; C 4.30 6.34 3.79; C 3.80 6.87 2.63; C 2.99 5.84 1.92; C 3.11 4.64 2.79; C 3.86 4.96 3.88; C 1.44 8.73 6.24; C 1.88 8.95 4.79; C 1.03 8.24 3.79; C 0.52 8.76 2.63; C -0.29 7.73 1.92; C -0.16 6.53 2.79; C 0.58 6.85 3.88; C -1.83 10.62 6.24; C -1.39 10.84 4.79; C -2.25 10.13 3.79; C -2.75 10.65 2.63; C -3.56 9.63 1.93; C -3.44 8.42 2.79; C -2.69 8.74 3.88; C 1.44 1.16 6.24; C 1.88 1.38 4.79; C 1.03 0.67 3.79; C 0.52 1.19 2.63; C -0.29 0.17 1.92; C -0.16 -1.04 2.79; C 0.59 -0.72 3.88; C -1.83 3.05 6.25; C -1.39 3.27 4.79; C -2.25 2.56 3.79; C -2.76 3.09 2.63; C -3.56 2.06 1.92; C -3.44 0.85 2.79; C -2.69 1.17 3.88"}}, {"copies": 7, "per_nm²": 4.7, "each_further_copy_eV": {"rev-vdW-DF2": 8.51, "r²SCAN+rVV10": 9.41, "optB88-vdW": 8.35, "RPBE": 11.49, "range": "3.14 eV, 33% of their mean size (1.06 eV without RPBE)", "signs": "agree"}, "mean_of_all_copies_eV": {"rev-vdW-DF2": 6.97, "r²SCAN+rVV10": 7.79, "optB88-vdW": 6.8, "RPBE": 9.22}, "in_rev-vdW-DF2": {"copies_by_their_bonds": {"C to 1 Si": 6, "C to 1 Co and 1 Si; H to 1 Co": 1}, "bonds_to_the_slab_Å": {"C–Co": "2.25", "C–Si": "1.93 to 2.01", "H–Co": "1.70"}, "to_the_nearest_other_copy_Å": "2.84 to 3.15", "mean_bader_charge_e": -0.59, "work_function_eV": 4.05, "largest_move_of_a_slab_atom_Å": 0.31, "structure_Å": "C 6.81 4.67 6.53; C 7.60 5.08 5.28; C 7.15 4.38 4.04; C 6.71 4.91 2.86; C 6.26 3.81 1.96; C 6.58 2.58 2.73; C 7.08 2.93 3.94; C 3.65 6.95 6.38; C 4.45 7.28 5.11; C 3.94 6.59 3.89; C 3.47 7.12 2.73; C 2.91 6.04 1.88; C 3.16 4.81 2.66; C 3.77 5.14 3.83; C 0.89 9.59 6.16; C 1.47 9.50 4.74; C 0.75 8.58 3.80; C 0.15 8.94 2.63; C -0.43 7.75 1.96; C -0.12 6.63 2.90; C 0.57 7.13 3.97; C -3.20 7.59 6.58; C -2.35 8.23 5.48; C -2.93 8.14 4.11; C -3.13 9.19 3.25; C -3.80 8.74 2.01; C -3.97 7.27 2.25; C -3.43 6.94 3.46; C 0.03 -1.43 6.63; C 0.78 -0.65 5.55; C 0.23 -0.86 4.17; C -0.24 0.07 3.29; C -0.77 -0.59 2.07; C -0.62 -2.04 2.39; C 0.02 -2.17 3.59; C 10.83 3.02 6.46; C 11.27 3.42 5.05; C 10.58 2.67 3.94; C 10.27 3.16 2.70; C 9.55 2.12 1.93; C 9.52 0.94 2.84; C 10.11 1.29 4.01; C 2.79 2.46 6.17; C 1.96 2.63 4.90; C 2.51 1.94 3.68; C 1.87 1.79 2.47; C 2.73 1.03 1.55; C 3.96 0.77 2.34; C 3.81 1.32 3.58"}}], "denser_layers": "With 8 copies PET-MAD's relaxations left no such layer: two copies came within bonding distance (62 starts); a copy rose out of contact with the slab (2 starts). DFT didn't try that count. So the last row is where the search ended, and a real layer may saturate before or after it.", "whether_the_methods_agree_on_further_copies": {"margin_eV": 0.05, "on_each_member's_sign": {"agree": 7, "disagree": 0}, "on_each_pair's_order": {"agree": 15, "disagree": 5, "too_close_to_tell": 1}}, "run_times": ["a search for a fragment's layers with the learned potential PET-MAD (272 atoms): 11,290 s on 16 vCPUs (AMD EPYC).", "anneals by molecular dynamics, and relaxations with a learned potential, and not DFT, 7 runs (160 to 256 atoms): 34 to 123 s each on one shared H100.", "relaxations with a learned potential, and not DFT, 7 runs (160 to 256 atoms): 2 to 4 s each on one shared H100.", "rev-vdW-DF2 relaxation of a slab in our DFT code, 31 runs (144 to 256 atoms): 66 to 918 s each on 16 vCPUs (AMD EPYC, Intel Xeon).", "a run of our DFT code that needed more memory (160 atoms): 968 s on 16 vCPUs (AMD EPYC).", "rev-vdW-DF2 single point on a slab in our DFT code, with a search for lower electronic states, 5 runs (160 to 256 atoms): 541 to 747 s each on 32 vCPUs (AMD EPYC, Intel Xeon).", "r²SCAN+rVV10 single point on a slab in our DFT code, with a search for lower electronic states, 4 runs (144 to 192 atoms): 393 to 556 s each on 16 vCPUs (AMD EPYC).", "optB88-vdW single point on a slab in our DFT code, with a search for lower electronic states, 4 runs (144 to 192 atoms): 122 to 165 s each on 16 vCPUs (AMD EPYC).", "RPBE single point on a slab in our DFT code, with a search for lower electronic states, 4 runs (144 to 192 atoms): 95 to 151 s each on 16 vCPUs (AMD EPYC).", "rev-vdW-DF2 single point on a slab in our DFT code, with a search for lower electronic states, 4 runs (144 to 192 atoms): 60 to 1,330 s each on 16 vCPUs (AMD EPYC).", "r²SCAN+rVV10 single point on a slab in our DFT code, with a search for lower electronic states, 4 runs (208 to 256 atoms): 291 to 641 s each on 32 vCPUs (AMD EPYC, Intel Xeon).", "optB88-vdW single point on a slab in our DFT code, with a search for lower electronic states, 4 runs (208 to 256 atoms): 86 to 120 s each on 32 vCPUs (AMD EPYC, Intel Xeon).", "RPBE single point on a slab in our DFT code, with a search for lower electronic states, 4 runs (208 to 256 atoms): 65 to 76 s each on 32 vCPUs (AMD EPYC, Intel Xeon)."]}